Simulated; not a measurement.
{"formula": "YZnPO", "space_group": "R-3m", "property": "point defect", "of": {"defect": "Ho on Y's site"}, "method": {"name": "HSE06 supercell at one k-point, with the atoms held where r²SCAN left them after a search in PBEsol, and corrected for its size, with the 4f electrons of Ho held in the core, as many as Ho³⁺ has", "program": "VASP 6.6.1, with our DFT code for the band gap and the permittivities, and pydefect 0.10.1 for the correction", "known_error": "This sort of defect wasn't checked systematically, but donors' levels deeper than 0.1 eV were 0.3 eV from measured ones on average, and anion vacancies' 0.5 eV; any level at which the 4f shell of Ho gains or loses an electron is missing, and so is any charge that needs one."}, "notes": ["Charges from +2 to −2 were calculated, in a supercell of 56 atoms whose images lie 10.3 Å apart. There, at one mean-value k-point, away from Γ, VASP relaxed 15 defect structures with PBEsol, and then, with r²SCAN, the best at each charge that the defect held. A relaxation stops, often at its first step in the second functional, once it is predicted to gain under 4 meV more in the first or 8 meV in the second, and that gain is counted. One that runs out of steps may have up to 50 meV left. The size correction (after Kumagai and Oba) uses a static permittivity of 16 to 21 by axis.", "The 4f electrons of Ho are held in the core, so any band edge, level or trapping that they would bring is left out.", "An electron that might trap itself beside it wasn't sought. Only the nearest neighbours are listed, so longer bonds may be left out.", "The remaining notes are on the crystal's structure and ground state.", "The gap in r²SCAN is typically 20 to 30% too narrow, by our tests."], "caution": "Some of these results are doubtful; see the notes after them.", "values": {"host_band_gap_eV": 2.04, "stable_charges": [0, -1], "transition_levels": [{"charges": "0/-1", "above_valence_band_eV": 2.02, "below_conduction_band_eV": 0.02}]}, "structure": {"cell": {"a": 3.875, "c": 30.299}, "sites": [["Y", "6c", 0, 0, 0.1203], ["Zn", "6c", 0, 0, 0.3037], ["P", "6c", 0, 0, 0.3877], ["O", "6c", 0, 0, 0.1945]], "relaxed_in": "r²SCAN", "starting_structure": "a calculated one from the Materials Project"}, "ground_state": {"method": "r²SCAN", "program": "our DFT code", "energy_above_hull_meV_per_atom": 0, "magnetic_order": "none"}, "notes_on_the_results": {"notes": ["VASP then ran HSE06 on three of the defect's structures and on the perfect cell, with the atoms held. Those are the states that were stable in r²SCAN or might become so, and the hybrid hasn't tested any other charge. The valence-band top is the perfect cell's highest level, moved by r²SCAN's step from its k-point to the true top, and the gap of 2.0 eV is HSE06's by our DFT code.", "As the Fermi level rises through the gap, the defect's charge goes from 0 to −1. (0/−1) lies 2.02 eV above the valence-band top and 0.02 eV below the conduction-band bottom. No positive state was found to be stable in the gap.", "Counting from the valence-band top, the study from r²SCAN's energies, in the same gap, has (0/−1) at 1.99 eV.", "At a charge of 0, it has 4 O at 2.23 to 2.29 Å and 3 P at 3.01 Å, where Y had 4 O at 2.25 to 2.31 Å and 3 P at 3.00 Å. At a charge of −1, with one unpaired electron and 68% of the atoms' spin on six Y, it has 4 O at 2.22 to 2.28 Å and 3 P at 3.00 to 3.03 Å, where Y had 4 O at 2.25 to 2.31 Å and 3 P at 3.00 Å.", "The level (0/−1) lies so near the conduction-band bottom that the charge −1 may not be stable.", "The remaining notes are on the crystal's structure and ground state.", "Learned potentials relaxed some other structures of this formula and put them higher, and DFT didn't calculate them, so one may still be lower."]}, "run_times": {"this_property": ["Our DFT code, r²SCAN single point (8 atoms, 100 k-points): 6 s on 4 vCPUs (AMD EPYC).", "Our DFT code, HSE06 single point with band energies (8 atoms, 100 k-points, bands at 2 k-points): 32 s on 16 vCPUs (AMD EPYC).", "Our DFT code, r²SCAN single point with band energies (8 atoms, 169 k-points, bands at 4 k-points): 7 s on 4 vCPUs (AMD EPYC).", "Our DFT code, r²SCAN DFPT Γ-point phonons, permittivity and Born charges with their ground state (8 atoms, 121 k-points, further k-points of its own for the field's response): 25 s on 16 vCPUs (AMD EPYC).", "pydefect, finite-size charge corrections, 16 runs: 2 to 3 s each on 4 vCPUs (AMD EPYC), summing to 45 s.", "Its runs, timed or not, include those on the perfect crystal, and the semilocal search for the defect's structures."]}}